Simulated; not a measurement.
{"formula": "K2SnAsH", "space_group": "P2_1/m", "property": "electric field gradients and quadrupole couplings", "method": {"name": "r²SCAN+rVV10", "program": "dft", "known_error": "In our tests on 74 crystals, 83 quadrupole couplings of various elements lay typically 10% from the measured ones, and within 25% four times in five, though small ones can be far off."}, "notes": ["The gradients are for atoms at rest. Vzz is the tensor's principal value of largest size. A coupling is the size of eQVzz/h, for the isotope's tabulated quadrupole moment Q (Stone, IAEA, INDC(NDS)-0833, 2021). A site's number counts its element's sites in the structure's order.", "Spin–orbit coupling is left out, which can move the gradients at and beside Sn. In our tests it moved some heavy elements' by next to nothing, and Bi's in Bi₂Se₃ by over half.", "Our tests had no ²H."], "caution": "The crystal's structure or ground state is in some doubt; see the notes after the results.", "values": {"sites": {"K1": {"Vzz_1e21_V_per_m2": -1.2, "asymmetry": 0.52, "isotope": "39K", "quadrupole_coupling_size_MHz": 1.76, "highest_NQR_line_MHz": 0.917}, "K2": {"Vzz_1e21_V_per_m2": 1.2, "asymmetry": 0.0, "isotope": "39K", "quadrupole_coupling_size_MHz": 1.76, "highest_NQR_line_MHz": 0.878}, "Sn": {"Vzz_1e21_V_per_m2": -18.3, "asymmetry": 0.18}, "As": {"Vzz_1e21_V_per_m2": -20.6, "asymmetry": 0.36, "Vzz_axis": "at 88° to its shortest bond (to Sn)", "isotope": "75As", "quadrupole_coupling_size_MHz": 155, "highest_NQR_line_MHz": 79.2}, "H": {"Vzz_1e21_V_per_m2": 0.62, "asymmetry": 0.09, "isotope": "2H", "quadrupole_coupling_size_MHz": 0.043, "highest_NQR_line_MHz": 0.033}}}, "structure": {"cell": {"a": 6.665, "b": 4.111, "c": 10.526, "beta": 102.64}, "sites": [["K", "2e", 0.202, 0.25, 0.3999], ["K", "2e", 0.7175, 0.25, 0.9407], ["Sn", "2e", 0.681, 0.25, 0.3088], ["As", "2e", 0.1602, 0.25, 0.8022], ["H", "2e", 0.4174, 0.25, 0.2066]], "relaxed_in": "r²SCAN+rVV10", "starting_structure": "a calculated one from the Alexandria database"}, "ground_state": {"method": "r²SCAN+rVV10", "program": "dft", "energy_above_hull_meV_per_atom": 0, "magnetic_order": "none"}, "notes_on_the_results": {"notes": ["By Löwdin's projections, As's p orbital along the axis of Vzz holds 1.71 electrons, and the two across it 1.22 each on average. These counts move charge from anions to cations, so they compare only between sites with like neighbours, and to about 0.03 electron. In our tests such counts followed large changes of a gradient, but not always those of about 10%.", "The remaining notes are on the crystal's structure and ground state.", "At its size, the gap in r²SCAN+rVV10 is typically 20 to 40% too narrow, by our tests, and can be under half the real one."]}, "run_times": {"this_property": ["r²SCAN+rVV10 single point with electric field gradients (10 atoms, 144 k-points): 8 s on 16 vCPUs (AMD EPYC).", "r²SCAN+rVV10 single point (10 atoms, 144 k-points): 11 s on 16 vCPUs (Intel Xeon).", "Together these used 5.1 vCPU-minutes."]}}